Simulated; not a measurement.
{"material": "CaGe on AlGaAs₂(001)", "family": "metallic compounds on III–V and II–VI semiconductors", "design": {"semiconductor": "AlGaAs2", "face": "(001)", "contact": "CaGe"}, "name": "CaGe on AlGaAs₂(001)", "semiconductor": "AlGaAs2", "semiconductor_face": "(001)", "contact": "CaGe", "contact_structure": "CrB type", "contact_space_group": "Cmcm", "spin": "none, so any magnetic order is left out", "terminating_element": null, "segregated_element": null, "method": "Periodic cells of alternating semiconductor and contact, each with two interfaces and its own orientation of the contact, which takes the strain. The learned potential PET-MAD chose each cell's endings and arrangement. Our DFT code then relaxed all but the semiconductor's middle in r²SCAN (PAW, 480 eV). A barrier joins r²SCAN's Fermi level to the bulk's HSE06 band edges through the electrostatic potential in that middle, with spin–orbit coupling in the valence edge. It and the interface energy are means of the cell's two interfaces. The interface energy is against the bulk semiconductor and the strained contact, whose strain energy is the learned potential's, at the chemical potentials given, which are in the middle of any range that is left free, and against the pure element for any added atoms. That with no reservoir has each cell at the potentials that favour it least, of those that the two crystals allow with the difference between the two mixed elements held as given. A relaxation has settled once its forces are under 0.12 eV/Å and the next step promises under 0.03 eV, or once they are under 0.35 eV/Å and two steps have gained under 0.03 eV.", "check_against_measurements": {"summary": "This method failed its comparison with measurements on such contacts. Against 47 published barriers of cleanly laid contacts on III–V crystals, nearly all pure metals and two on an antimony-covered face, it was 0.30 eV off (root mean square), and 0.19 eV too low on average. The difference between two contacts on one crystal was 0.22 eV off, which is worse than the 0.17 eV of predicting none, though the difference between two semiconductors under one metal did beat that. These compounds, the ordered alloys and interface energies are unchecked. So these values are this method's, and aren't known to be a real contact's.", "properties": {}}, "notes": ["arsenic's chemical potential is against its layers as r²SCAN relaxed them, which lie much further apart than in grey arsenic", "every interface is clean and at 0 K; the search lets the outer 3 to 4 Å of each crystal mix, which for a reactive metal can take up most or all of the contact, as that may be only 11 Å thick", "the search is short and can miss the lowest arrangement, and the barriers have no image lowering or band bending", "the k-mesh is shifted to leave out the zone's centre, so states at a band's very edge aren't sampled; a negative barrier means that the Fermi level lies in the band, and its size is rough", "VASP supplied the band edges' small steps from the k-mesh to the true extrema, and the spin–orbit shift", "the two mixed elements' chemical potentials differ as the energies of formation of AlAs and GaAs do, or as nearly as the contact allows", "AlGaAs₂ is an ordered crystal, which stands for the alloy with equal parts", "a parent compound's calculated gap is 0.2 to 0.4 eV too narrow, so this crystal's is probably narrower than the real alloy's"], "caution": "Some of these results are doubtful; see the notes after them.", "electron_barrier_eV": 0.46, "hole_barrier_eV": 1.28, "hse06_band_gap_eV": 1.74, "interface_energy_J_per_m2": -0.32, "interface_energy_with_no_reservoir_J_per_m2": 0.56, "values_are": "means over the cells", "cells_without_a_result": 0, "barrier_standard_error_eV": 0.16, "barrier_standard_error_is": "from the difference between a cell's two interfaces", "chemical_potentials_against_the_elements_eV": {"Al": -0.79, "Ga": -0.45, "As": -0.45, "Ca": -0.76, "Ge": -0.76}, "cells": [{"contact_face": "(001)", "contact_strains_percent": [3.5, -5.0], "area_angstrom2": 48.4, "formula": "Al12As27Ca18Ga12Ge12", "electron_barrier_eV": 0.25, "hole_barrier_eV": 1.49, "interface_energy_J_per_m2": -0.41, "rough_electron_barriers_at_the_semiconductors_upper_and_lower_faces_from_the_field_in_its_middle_eV": [0.18, 0.31], "k_mesh": [6, 4, 1], "largest_force_eV_per_angstrom": 0.055, "relaxation_settled": true, "thickest_mixed_layer_angstrom": 0.0, "contact_atoms": 30, "contact_atoms_over_3.6_angstrom_from_the_semiconductors": 21, "structure_from_the_learned_potential": {"lattice_angstrom": [[4.015, 4.015, 0.0], [-8.029, 4.015, 0.0], [-2.495, 2.499, 40.357]], "species": ["Ca", "Ge", "Ca", "Ge", "Ca", "Ca", "Ca", "As", "As", "As", "Al", "Al", "Al", "As", "As", "As", "Ga", "Ga", "Ga", "As", "As", "As", "Al", "Al", "Al", "As", "As", "As", "Ga", "Ga", "Ga", "As", "As", "As", "Al", "Al", "Al", "As", "As", "As", "Ga", "Ga", "Ga", "As", "As", "As", "Al", "Al", "Al", "As", "As", "As", "Ga", "Ga", "Ga", "As", "As", "As", "Ca", "Ca", "Ca", "Ge", "Ca", "Ca", "Ge", "Ge", "Ge", "Ca", "Ca", "Ca", "Ca", "Ge", "Ge", "Ge", "Ge", "Ca", "Ca", "Ca", "Ca", "Ge", "Ge"], "cartesian_positions_angstrom": [[-2.235, 4.908, -15.068], [-1.174, 2.059, -15.172], [1.783, 3.21, -15.15], [-5.197, 4.277, -14.839], [-3.848, 2.284, -12.708], [0.012, 1.849, -12.466], [-4.058, 5.987, -12.248], [1.95, 3.984, -11.568], [-1.894, 4.115, -11.549], [-6.006, 3.974, -11.362], [-2.031, 2.043, -9.997], [-1.942, 6.012, -9.89], [1.969, 1.998, -9.877], [-0.05, 2.015, -8.529], [-4.005, 6.024, -8.532], [-3.973, 2.013, -8.502], [-4.019, 8.025, -7.1], [0.006, 4.017, -7.082], [-4.013, 4.031, -7.086], [-6.025, 4.016, -5.679], [2.012, 4.008, -5.672], [-2.004, 4.02, -5.672], [-2.007, 6.022, -4.256], [2.007, 2.007, -4.256], [-2.007, 2.007, -4.256], [0.0, 6.022, -2.844], [-4.015, 6.022, -2.844], [0.0, 2.007, -2.844], [-4.015, 4.015, -1.422], [0.0, 0.0, -1.422], [0.0, 4.015, -1.422], [-6.022, 4.015, 0.0], [2.007, 4.015, 0.0], [-2.007, 4.015, 0.0], [-2.007, 6.022, 1.411], [2.007, 2.007, 1.411], [-2.007, 2.007, 1.411], [0.0, 6.022, 2.822], [-4.015, 6.022, 2.822], [0.0, 2.007, 2.822], [-4.015, 4.015, 4.245], [0.0, 0.0, 4.245], [0.0, 4.015, 4.245], [-6.024, 4.014, 5.681], [2.012, 4.009, 5.685], [-2.009, 4.004, 5.681], [-2.023, 6.016, 7.067], [-6.002, 6.019, 7.087], [-2.011, 1.999, 7.086], [-0.029, 6.023, 8.492], [0.013, 2.018, 8.495], [-3.998, 5.975, 8.534], [3.992, 4.01, 9.87], [-0.017, 4.044, 9.905], [-4.012, 3.951, 9.975], [2.016, 4.057, 11.415], [-2.074, 3.92, 11.55], [-5.984, 3.992, 11.571], [0.081, 2.038, 12.188], [-4.004, 6.085, 12.343], [-0.224, 5.797, 12.646], [1.045, 3.775, 14.828], [-5.908, 4.831, 15.071], [-1.892, 3.099, 14.984], [-2.968, 5.955, 15.124], [0.325, 2.553, 17.081], [-3.634, 4.556, 17.13], [3.251, 3.615, 16.965], [-0.667, 5.6, 17.034], [-1.903, 2.919, 19.136], [-5.937, 4.929, 19.105], [1.031, 3.976, 19.132], [-2.976, 5.985, 19.149], [0.36, 2.531, 21.169], [-3.663, 4.532, 21.16], [3.29, 3.596, 21.168], [-0.701, 5.596, 21.199], [-1.853, 2.901, 23.341], [-5.971, 4.935, 23.266], [1.061, 3.958, 23.227], [-3.003, 5.965, 23.174]]}, "structure_relaxed_in_r2scan": {"lattice_angstrom": [[4.015, 4.015, 0.0], [-8.029, 4.015, 0.0], [-2.453, 2.521, 40.308]], "species": ["Ca", "Ge", "Ca", "Ge", "Ca", "Ca", "Ca", "As", "As", "As", "Al", "Al", "Al", "As", "As", "As", "Ga", "Ga", "Ga", "As", "As", "As", "Al", "Al", "Al", "As", "As", "As", "Ga", "Ga", "Ga", "As", "As", "As", "Al", "Al", "Al", "As", "As", "As", "Ga", "Ga", "Ga", "As", "As", "As", "Al", "Al", "Al", "As", "As", "As", "Ga", "Ga", "Ga", "As", "As", "As", "Ca", "Ca", "Ca", "Ge", "Ca", "Ca", "Ge", "Ge", "Ge", "Ca", "Ca", "Ca", "Ca", "Ge", "Ge", "Ge", "Ge", "Ca", "Ca", "Ca", "Ca", "Ge", "Ge"], "cartesian_positions_angstrom": [[-2.24, 4.896, -15.113], [-1.231, 2.046, -15.134], [1.735, 3.211, -15.191], [-5.204, 4.302, -14.802], [-3.823, 2.312, -12.769], [0.026, 1.825, -12.497], [-4.056, 5.978, -12.284], [1.958, 3.98, -11.516], [-1.883, 4.11, -11.503], [-6.001, 3.968, -11.329], [-2.027, 2.036, -9.995], [-1.938, 6.007, -9.881], [1.975, 1.993, -9.872], [-0.046, 2.011, -8.517], [-4.003, 6.019, -8.516], [-3.967, 2.009, -8.486], [-4.017, 8.024, -7.104], [0.008, 4.013, -7.087], [-4.013, 4.024, -7.087], [-6.026, 4.016, -5.669], [2.013, 4.009, -5.663], [-2.003, 4.02, -5.663], [-2.007, 6.022, -4.256], [2.007, 2.007, -4.256], [-2.007, 2.007, -4.256], [0.0, 6.022, -2.844], [-4.015, 6.022, -2.844], [0.0, 2.007, -2.844], [-4.015, 4.015, -1.422], [0.0, 0.0, -1.422], [0.0, 4.015, -1.422], [-6.022, 4.015, 0.0], [2.007, 4.015, 0.0], [-2.007, 4.015, 0.0], [-2.007, 6.022, 1.411], [2.007, 2.007, 1.411], [-2.007, 2.007, 1.411], [0.0, 6.022, 2.822], [-4.015, 6.022, 2.822], [0.0, 2.007, 2.822], [-4.015, 4.015, 4.245], [0.0, 0.0, 4.245], [0.0, 4.015, 4.245], [-6.025, 4.014, 5.666], [2.011, 4.01, 5.67], [-2.009, 4.005, 5.665], [-2.025, 6.015, 7.074], [-6.005, 6.018, 7.092], [-2.009, 1.999, 7.092], [-0.029, 6.025, 8.482], [0.013, 2.021, 8.484], [-4.002, 5.972, 8.522], [3.984, 4.009, 9.868], [-0.021, 4.047, 9.91], [-4.017, 3.947, 9.981], [2.014, 4.062, 11.396], [-2.08, 3.912, 11.531], [-5.999, 3.986, 11.532], [0.081, 2.046, 12.223], [-4.024, 6.083, 12.371], [-0.276, 5.789, 12.723], [1.047, 3.753, 14.806], [-5.887, 4.818, 15.125], [-1.901, 3.11, 15.026], [-2.951, 5.958, 15.102], [0.335, 2.541, 17.06], [-3.623, 4.556, 17.136], [3.253, 3.605, 16.957], [-0.665, 5.602, 17.049], [-1.898, 2.925, 19.13], [-5.937, 4.938, 19.089], [1.025, 3.978, 19.116], [-2.978, 6.0, 19.138], [0.363, 2.546, 21.158], [-3.658, 4.541, 21.134], [3.291, 3.597, 21.143], [-0.694, 5.595, 21.185], [-1.845, 2.926, 23.325], [-5.959, 4.937, 23.211], [1.07, 3.983, 23.212], [-3.0, 5.98, 23.135]]}}, {"contact_face": "(110)", "contact_strains_percent": [2.9, 0.2], "area_angstrom2": 96.7, "formula": "Al24As54Ca33Ga24Ge24", "electron_barrier_eV": 0.8, "hole_barrier_eV": 0.94, "interface_energy_J_per_m2": -0.29, "rough_electron_barriers_at_the_semiconductors_upper_and_lower_faces_from_the_field_in_its_middle_eV": [0.59, 1.02], "k_mesh": [4, 2, 1], "largest_force_eV_per_angstrom": 0.07, "relaxation_settled": true, "thickest_mixed_layer_angstrom": 2.3, "contact_atoms": 57, "contact_atoms_over_3.6_angstrom_from_the_semiconductors": 35, "structure_from_the_learned_potential": {"lattice_angstrom": [[8.029, 0.0, 0.0], [0.0, 12.044, 0.0], [3.825, 3.825, 39.066]], "species": ["Ge", "Ge", "Ge", "Ge", "Ge", "Ge", "Ge", "As", "Ge", "Ca", "Ca", "Ca", "Ca", "Ca", "Ca", "Ca", "Ca", "As", "As", "As", "As", "As", "As", "Al", "Al", "Al", "Al", "Al", "Al", "As", "As", "As", "As", "As", "As", "Ga", "Ga", "Ga", "Ga", "Ga", "Ga", "As", "As", "As", "As", "As", "As", "Al", "Al", "Al", "Al", "Al", "Al", "As", "As", "As", "As", "As", "As", "Ga", "Ga", "Ga", "Ga", "Ga", "Ga", "As", "As", "As", "As", "As", "As", "Al", "Al", "Al", "Al", "Al", "Al", "As", "As", "As", "As", "As", "As", "Ga", "Ga", "Ga", "Ga", "Ga", "Ga", "As", "As", "As", "As", "As", "As", "Al", "Al", "Al", "Al", "Al", "Al", "As", "As", "As", "As", "As", "As", "Ca", "Ga", "Ga", "Ga", "Ga", "Ga", "Ga", "As", "As", "As", "As", "As", "Ca", "Ca", "Ca", "Ca", "Ca", "Ca", "Ca", "Ca", "Ge", "Ge", "Ge", "Ge", "Ge", "Ge", "Ge", "Ge", "Ca", "Ca", "Ca", "Ca", "Ca", "Ca", "Ca", "Ca", "Ge", "Ge", "Ge", "Ge", "Ge", "Ge", "Ge", "Ge", "Ca", "Ca", "Ca", "Ca", "Ca", "Ca", "Ca", "Ca"], "cartesian_positions_angstrom": [[4.006, 10.349, -15.956], [0.017, 10.348, -15.955], [3.951, 4.239, -15.518], [0.067, 4.241, -15.518], [6.024, 2.782, -15.2], [2.009, 2.611, -15.217], [2.015, 8.935, -15.07], [6.025, 6.706, -14.864], [6.026, 9.133, -14.896], [6.027, 11.97, -14.439], [2.012, 11.883, -14.425], [4.081, 6.03, -12.667], [7.964, 6.031, -12.664], [0.008, 2.4, -12.69], [4.01, 2.398, -12.689], [4.03, 9.751, -12.537], [8.019, 9.752, -12.536], [6.022, 0.014, -11.584], [2.007, 12.031, -11.577], [2.008, 4.103, -11.433], [2.008, 7.94, -11.412], [6.022, 4.098, -11.395], [6.023, 7.995, -11.303], [2.008, 2.025, -9.999], [6.023, 2.022, -9.991], [2.009, 10.027, -9.964], [6.022, 10.06, -9.925], [2.009, 6.014, -9.867], [6.022, 6.027, -9.832], [0.002, 1.999, -8.563], [4.013, 1.999, -8.563], [0.01, 10.063, -8.531], [4.006, 10.064, -8.53], [4.006, 6.017, -8.461], [0.009, 6.017, -8.462], [0.008, 0.019, -7.102], [4.009, 0.019, -7.101], [0.003, 8.041, -7.089], [0.004, 3.996, -7.09], [4.014, 3.996, -7.09], [4.014, 8.041, -7.089], [6.024, 0.003, -5.68], [6.024, 4.002, -5.668], [6.024, 8.04, -5.667], [2.009, 0.005, -5.67], [2.009, 4.001, -5.664], [2.009, 8.04, -5.664], [6.022, 10.037, -4.256], [6.022, 2.007, -4.256], [6.022, 6.022, -4.256], [2.007, 10.037, -4.256], [2.007, 2.007, -4.256], [2.007, 6.022, -4.256], [0.0, 10.037, -2.844], [0.0, 2.007, -2.844], [0.0, 6.022, -2.844], [4.015, 10.037, -2.844], [4.015, 2.007, -2.844], [4.015, 6.022, -2.844], [0.0, 0.0, -1.422], [8.029, 4.015, -1.422], [8.029, 8.029, -1.422], [4.015, 12.044, -1.422], [4.015, 4.015, -1.422], [4.015, 8.029, -1.422], [6.022, 0.0, 0.0], [6.022, 4.015, 0.0], [6.022, 8.029, 0.0], [2.007, 0.0, 0.0], [2.007, 4.015, 0.0], [2.007, 8.029, 0.0], [6.022, 10.037, 1.411], [6.022, 2.007, 1.411], [6.022, 6.022, 1.411], [2.007, 10.037, 1.411], [2.007, 2.007, 1.411], [2.007, 6.022, 1.411], [0.0, 10.037, 2.822], [0.0, 2.007, 2.822], [0.0, 6.022, 2.822], [4.015, 10.037, 2.822], [4.015, 2.007, 2.822], [4.015, 6.022, 2.822], [0.0, 0.0, 4.245], [8.029, 4.015, 4.245], [8.029, 8.029, 4.245], [4.015, 12.044, 4.245], [4.015, 4.015, 4.245], [4.015, 8.029, 4.245], [6.018, -0.117, 5.689], [6.02, 4.031, 5.664], [6.022, 8.115, 5.703], [2.014, -0.095, 5.674], [2.008, 4.037, 5.645], [2.009, 8.092, 5.696], [6.002, 1.932, 6.937], [2.045, 1.966, 6.924], [6.014, 6.098, 7.024], [2.034, 6.066, 7.029], [1.962, 10.024, 7.258], [6.006, 10.022, 7.303], [0.053, 1.975, 8.298], [3.98, 2.026, 8.398], [0.031, 6.006, 8.44], [4.009, 5.963, 8.489], [3.959, 10.013, 8.753], [8.002, 10.029, 8.824], [6.087, 3.869, 9.35], [0.989, 3.942, 9.643], [3.936, 0.162, 10.007], [3.948, 7.854, 10.064], [7.979, 0.25, 10.044], [3.375, 3.935, 10.09], [7.973, 7.81, 10.13], [5.894, 0.774, 11.359], [1.979, 0.775, 11.421], [5.898, 7.554, 11.583], [1.977, 7.502, 11.598], [7.684, 3.813, 11.614], [5.858, 10.274, 12.571], [1.83, 10.25, 12.565], [5.5, 4.763, 12.683], [1.953, 4.61, 12.664], [7.866, 1.61, 13.421], [3.885, 1.502, 13.513], [7.882, 7.5, 13.758], [3.847, 7.644, 13.878], [7.862, 10.528, 14.85], [3.849, 10.556, 14.87], [3.797, 4.593, 15.062], [7.834, 4.626, 15.138], [5.852, 3.029, 15.47], [1.782, 3.014, 15.481], [1.824, 9.079, 15.655], [5.87, 9.075, 15.659], [5.856, 0.065, 16.698], [5.841, 6.127, 16.822], [1.822, 0.063, 16.703], [1.804, 6.131, 16.826], [3.833, 9.38, 17.966], [3.828, 3.327, 17.871], [7.858, 9.376, 17.974], [7.836, 3.323, 17.916], [3.818, 6.447, 19.16], [3.84, 0.337, 19.047], [7.849, 6.448, 19.183], [7.843, 0.332, 19.051], [5.832, 4.868, 19.673], [5.839, 10.886, 19.801], [1.82, 4.865, 19.678], [1.829, 10.919, 19.796], [5.835, 1.831, 20.87], [5.832, 7.929, 21.073], [1.826, 1.856, 20.861], [1.822, 8.01, 21.122], [3.864, 11.087, 22.274], [3.823, 5.135, 21.977], [7.812, 11.09, 22.272], [7.846, 5.133, 21.981]]}, "structure_relaxed_in_r2scan": {"lattice_angstrom": [[8.029, 0.0, 0.0], [0.0, 12.044, 0.0], [3.827, 3.822, 39.09]], "species": ["Ge", "Ge", "Ge", "Ge", "Ge", "Ge", "Ge", "As", "Ge", "Ca", "Ca", "Ca", "Ca", "Ca", "Ca", "Ca", "Ca", "As", "As", "As", "As", "As", "As", "Al", "Al", "Al", "Al", "Al", "Al", "As", "As", "As", "As", "As", "As", "Ga", "Ga", "Ga", "Ga", "Ga", "Ga", "As", "As", "As", "As", "As", "As", "Al", "Al", "Al", "Al", "Al", "Al", "As", "As", "As", "As", "As", "As", "Ga", "Ga", "Ga", "Ga", "Ga", "Ga", "As", "As", "As", "As", "As", "As", "Al", "Al", "Al", "Al", "Al", "Al", "As", "As", "As", "As", "As", "As", "Ga", "Ga", "Ga", "Ga", "Ga", "Ga", "As", "As", "As", "As", "As", "As", "Al", "Al", "Al", "Al", "Al", "Al", "As", "As", "As", "As", "As", "As", "Ca", "Ga", "Ga", "Ga", "Ga", "Ga", "Ga", "As", "As", "As", "As", "As", "Ca", "Ca", "Ca", "Ca", "Ca", "Ca", "Ca", "Ca", "Ge", "Ge", "Ge", "Ge", "Ge", "Ge", "Ge", "Ge", "Ca", "Ca", "Ca", "Ca", "Ca", "Ca", "Ca", "Ca", "Ge", "Ge", "Ge", "Ge", "Ge", "Ge", "Ge", "Ge", "Ca", "Ca", "Ca", "Ca", "Ca", "Ca", "Ca", "Ca"], "cartesian_positions_angstrom": [[4.01, 10.365, -15.98], [0.012, 10.367, -15.978], [3.924, 4.208, -15.502], [0.094, 4.207, -15.505], [6.024, 2.75, -15.217], [2.009, 2.568, -15.248], [2.011, 8.96, -15.095], [6.026, 6.756, -14.874], [6.025, 9.17, -14.884], [6.025, 11.99, -14.416], [2.01, 11.886, -14.416], [4.081, 6.016, -12.705], [7.967, 6.016, -12.703], [0.004, 2.431, -12.716], [4.014, 2.43, -12.716], [4.028, 9.748, -12.554], [8.021, 9.749, -12.554], [6.023, 0.007, -11.547], [2.008, 12.017, -11.552], [2.009, 4.099, -11.413], [2.009, 7.935, -11.406], [6.023, 4.097, -11.374], [6.024, 7.997, -11.321], [2.008, 2.018, -10.0], [6.023, 2.021, -9.983], [2.009, 10.015, -9.96], [6.023, 10.047, -9.923], [2.009, 6.015, -9.864], [6.023, 6.035, -9.834], [0.005, 1.997, -8.557], [4.012, 1.997, -8.557], [0.01, 10.054, -8.523], [4.006, 10.054, -8.523], [4.008, 6.018, -8.454], [0.009, 6.018, -8.454], [0.009, 0.013, -7.108], [4.008, 0.013, -7.108], [0.003, 8.041, -7.09], [0.004, 3.992, -7.096], [4.013, 3.992, -7.096], [4.014, 8.041, -7.09], [6.023, 0.002, -5.68], [6.023, 4.002, -5.668], [6.023, 8.039, -5.665], [2.008, 0.004, -5.669], [2.008, 4.003, -5.665], [2.008, 8.039, -5.661], [6.022, 10.037, -4.256], [6.022, 2.007, -4.256], [6.022, 6.022, -4.256], [2.007, 10.037, -4.256], [2.007, 2.007, -4.256], [2.007, 6.022, -4.256], [0.0, 10.037, -2.844], [0.0, 2.007, -2.844], [0.0, 6.022, -2.844], [4.015, 10.037, -2.844], [4.015, 2.007, -2.844], [4.015, 6.022, -2.844], [0.0, 0.0, -1.422], [8.029, 4.015, -1.422], [8.029, 8.029, -1.422], [4.015, 12.044, -1.422], [4.015, 4.015, -1.422], [4.015, 8.029, -1.422], [6.022, 0.0, 0.0], [6.022, 4.015, 0.0], [6.022, 8.029, 0.0], [2.007, 0.0, 0.0], [2.007, 4.015, 0.0], [2.007, 8.029, 0.0], [6.022, 10.037, 1.411], [6.022, 2.007, 1.411], [6.022, 6.022, 1.411], [2.007, 10.037, 1.411], [2.007, 2.007, 1.411], [2.007, 6.022, 1.411], [0.0, 10.037, 2.822], [0.0, 2.007, 2.822], [0.0, 6.022, 2.822], [4.015, 10.037, 2.822], [4.015, 2.007, 2.822], [4.015, 6.022, 2.822], [0.0, 0.0, 4.245], [8.029, 4.015, 4.245], [8.029, 8.029, 4.245], [4.015, 12.044, 4.245], [4.015, 4.015, 4.245], [4.015, 8.029, 4.245], [6.016, -0.119, 5.677], [6.019, 4.029, 5.66], [6.021, 8.108, 5.692], [2.011, -0.094, 5.663], [2.007, 4.037, 5.635], [2.006, 8.083, 5.684], [5.994, 1.925, 6.931], [2.049, 1.968, 6.927], [6.01, 6.095, 7.026], [2.039, 6.059, 7.038], [1.959, 10.018, 7.246], [6.005, 10.018, 7.295], [0.044, 1.961, 8.277], [3.982, 2.011, 8.394], [0.025, 6.001, 8.434], [4.014, 5.949, 8.488], [3.957, 10.008, 8.726], [8.004, 10.027, 8.804], [6.094, 3.84, 9.374], [0.992, 3.928, 9.621], [3.936, 0.138, 9.998], [3.95, 7.858, 10.047], [7.977, 0.244, 10.037], [3.372, 3.916, 10.089], [7.974, 7.814, 10.12], [5.898, 0.762, 11.332], [1.98, 0.788, 11.384], [5.899, 7.581, 11.561], [1.979, 7.528, 11.568], [7.705, 3.827, 11.604], [5.855, 10.294, 12.639], [1.828, 10.28, 12.621], [5.555, 4.781, 12.737], [1.966, 4.619, 12.684], [7.869, 1.623, 13.427], [3.891, 1.486, 13.525], [7.888, 7.496, 13.765], [3.841, 7.63, 13.885], [7.856, 10.573, 14.902], [3.848, 10.591, 14.925], [3.796, 4.634, 15.069], [7.843, 4.688, 15.14], [5.848, 3.055, 15.481], [1.796, 3.036, 15.498], [1.825, 9.093, 15.653], [5.865, 9.092, 15.664], [5.855, 0.107, 16.707], [5.842, 6.155, 16.813], [1.821, 0.104, 16.714], [1.809, 6.154, 16.818], [3.829, 9.343, 17.985], [3.83, 3.318, 17.884], [7.861, 9.345, 17.994], [7.834, 3.328, 17.899], [3.819, 6.434, 19.15], [3.844, 0.338, 19.1], [7.851, 6.43, 19.164], [7.838, 0.336, 19.103], [5.831, 4.882, 19.698], [5.84, 10.877, 19.795], [1.823, 4.879, 19.704], [1.828, 10.905, 19.787], [5.837, 1.874, 20.878], [5.836, 7.912, 21.102], [1.825, 1.887, 20.881], [1.822, 8.006, 21.171], [3.861, 11.082, 22.301], [3.819, 5.116, 21.998], [7.815, 11.081, 22.3], [7.853, 5.116, 21.999]]}}, {"contact_face": "(110)", "contact_strains_percent": [-3.0, -5.5], "area_angstrom2": 64.5, "formula": "Al16As36Ca25Ga16Ge18", "electron_barrier_eV": 0.42, "hole_barrier_eV": 1.32, "interface_energy_J_per_m2": -0.41, "rough_electron_barriers_at_the_semiconductors_upper_and_lower_faces_from_the_field_in_its_middle_eV": [-0.17, 1.01], "k_mesh": [6, 2, 1], "largest_force_eV_per_angstrom": 0.103, "relaxation_settled": true, "thickest_mixed_layer_angstrom": 1.4, "contact_atoms": 43, "contact_atoms_over_3.6_angstrom_from_the_semiconductors": 30, "structure_from_the_learned_potential": {"lattice_angstrom": [[4.015, 4.015, 0.0], [-8.029, 8.029, 0.0], [2.186, -0.104, 40.261]], "species": ["Ge", "Ge", "Ge", "Ge", "Ge", "Ge", "Ca", "Ca", "Ca", "Ca", "Ca", "As", "As", "As", "As", "Al", "Al", "Al", "Al", "As", "As", "As", "As", "Ga", "Ga", "Ga", "Ga", "As", "As", "As", "As", "Al", "Al", "Al", "Al", "As", "As", "As", "As", "Ga", "Ga", "Ga", "Ga", "As", "As", "As", "As", "Al", "Al", "Al", "Al", "As", "As", "As", "As", "Ga", "Ga", "Ga", "Ga", "As", "As", "As", "As", "Al", "Al", "Al", "Al", "As", "As", "As", "As", "Ga", "Ga", "Ga", "Ga", "Ca", "Ca", "Ca", "As", "As", "As", "As", "Ca", "Ca", "Ca", "Ca", "Ca", "Ge", "Ge", "Ge", "Ge", "Ge", "Ge", "Ca", "Ca", "Ca", "Ca", "Ca", "Ca", "Ge", "Ge", "Ge", "Ge", "Ge", "Ge", "Ca", "Ca", "Ca", "Ca", "Ca", "Ca"], "cartesian_positions_angstrom": [[-5.557, 9.56, -15.726], [-0.316, 4.387, -15.681], [-2.984, 6.935, -15.47], [0.071, 1.96, -15.177], [-5.405, 7.202, -15.05], [-2.671, 4.534, -15.018], [2.162, 3.98, -14.238], [-3.75, 9.413, -13.165], [-0.261, 6.193, -12.925], [-4.011, 5.946, -12.507], [0.016, 2.039, -12.153], [-5.991, 8.02, -11.522], [-2.036, 4.015, -11.451], [-1.991, 7.988, -11.423], [1.986, 4.066, -11.413], [-2.042, 10.075, -9.978], [-5.903, 9.985, -9.947], [-1.991, 5.979, -9.916], [1.907, 6.085, -9.892], [0.016, 2.011, -8.583], [-4.035, 6.026, -8.545], [-3.977, 10.045, -8.484], [-0.036, 6.025, -8.452], [0.003, 0.034, -7.105], [0.008, 3.984, -7.095], [-4.011, 8.014, -7.095], [-4.024, 4.047, -7.08], [-2.011, 8.031, -5.66], [-6.021, 8.034, -5.672], [2.014, 4.014, -5.671], [-2.004, 4.012, -5.669], [-2.007, 6.022, -4.256], [-2.007, 10.037, -4.256], [2.007, 2.007, -4.256], [2.007, 6.022, -4.256], [0.0, 6.022, -2.844], [-4.015, 6.022, -2.844], [-4.015, 10.037, -2.844], [0.0, 2.007, -2.844], [0.0, 8.029, -1.422], [-4.015, 8.029, -1.422], [0.0, 0.0, -1.422], [0.0, 4.015, -1.422], [-2.007, 8.029, 0.0], [-6.022, 8.029, 0.0], [2.007, 4.015, 0.0], [-2.007, 4.015, 0.0], [-2.007, 6.022, 1.411], [-2.007, 10.037, 1.411], [2.007, 2.007, 1.411], [2.007, 6.022, 1.411], [0.0, 6.022, 2.822], [-4.015, 6.022, 2.822], [-4.015, 10.037, 2.822], [0.0, 2.007, 2.822], [0.0, 8.029, 4.245], [-4.015, 8.029, 4.245], [0.0, 0.0, 4.245], [0.0, 4.015, 4.245], [-2.014, 8.028, 5.696], [-6.027, 8.078, 5.661], [2.015, 4.013, 5.738], [-2.002, 3.947, 5.645], [-1.996, 5.938, 6.992], [-2.075, 10.099, 7.024], [-1.932, 2.025, 7.151], [1.966, 1.99, 7.152], [-4.038, 5.986, 8.408], [-0.012, 5.973, 8.469], [-4.032, 10.127, 8.568], [0.028, 2.052, 8.737], [-3.324, 7.999, 9.606], [-0.726, 7.973, 9.652], [0.766, 4.176, 9.973], [3.272, 4.102, 10.098], [-2.032, 5.665, 10.996], [-6.144, 6.218, 11.003], [-6.177, 9.862, 11.506], [-0.096, 7.922, 11.995], [-3.924, 7.948, 12.022], [0.098, 4.235, 12.387], [-4.062, 11.866, 12.516], [-1.807, 2.287, 12.996], [-4.525, 5.906, 13.888], [-1.028, 6.382, 14.465], [-3.896, 9.391, 14.583], [1.532, 3.616, 14.793], [-0.486, 1.731, 15.991], [-3.091, 4.45, 15.976], [-5.878, 7.205, 16.082], [-1.554, 8.726, 16.5], [1.132, 6.05, 16.533], [-4.235, 11.433, 16.735], [-6.175, 9.491, 17.94], [-0.795, 4.132, 17.863], [-3.467, 6.824, 17.833], [2.639, 4.934, 19.054], [-0.021, 7.593, 18.964], [-2.681, 10.26, 19.037], [0.695, 2.992, 20.305], [-1.957, 5.656, 20.254], [-4.623, 8.315, 20.296], [-7.031, 8.616, 20.925], [-1.715, 3.278, 20.925], [-4.341, 5.898, 20.905], [-4.958, 10.695, 22.182], [0.354, 5.365, 22.167], [-2.256, 7.964, 22.157], [-0.177, 2.162, 23.313], [-2.895, 4.711, 23.474], [-5.465, 7.434, 23.28]]}, "structure_relaxed_in_r2scan": {"lattice_angstrom": [[4.015, 4.015, 0.0], [-8.029, 8.029, 0.0], [2.215, -0.085, 40.254]], "species": ["Ge", "Ge", "Ge", "Ge", "Ge", "Ge", "Ca", "Ca", "Ca", "Ca", "Ca", "As", "As", "As", "As", "Al", "Al", "Al", "Al", "As", "As", "As", "As", "Ga", "Ga", "Ga", "Ga", "As", "As", "As", "As", "Al", "Al", "Al", "Al", "As", "As", "As", "As", "Ga", "Ga", "Ga", "Ga", "As", "As", "As", "As", "Al", "Al", "Al", "Al", "As", "As", "As", "As", "Ga", "Ga", "Ga", "Ga", "As", "As", "As", "As", "Al", "Al", "Al", "Al", "As", "As", "As", "As", "Ga", "Ga", "Ga", "Ga", "Ca", "Ca", "Ca", "As", "As", "As", "As", "Ca", "Ca", "Ca", "Ca", "Ca", "Ge", "Ge", "Ge", "Ge", "Ge", "Ge", "Ca", "Ca", "Ca", "Ca", "Ca", "Ca", "Ge", "Ge", "Ge", "Ge", "Ge", "Ge", "Ca", "Ca", "Ca", "Ca", "Ca", "Ca"], "cartesian_positions_angstrom": [[-5.582, 9.561, -15.698], [-0.301, 4.374, -15.655], [-2.99, 6.94, -15.576], [0.053, 1.957, -15.146], [-5.394, 7.185, -15.077], [-2.676, 4.56, -15.052], [2.168, 3.967, -14.208], [-3.734, 9.342, -13.234], [-0.277, 6.185, -12.952], [-4.01, 5.919, -12.581], [0.017, 2.04, -12.122], [-5.978, 8.026, -11.486], [-2.053, 4.008, -11.407], [-1.99, 7.984, -11.392], [1.981, 4.067, -11.37], [-2.034, 10.078, -9.979], [-5.888, 9.98, -9.933], [-1.994, 5.972, -9.907], [1.898, 6.082, -9.875], [0.019, 2.012, -8.568], [-4.034, 6.023, -8.525], [-3.964, 10.049, -8.467], [-0.042, 6.022, -8.43], [0.009, 0.035, -7.108], [0.006, 3.981, -7.094], [-4.013, 8.015, -7.1], [-4.025, 4.043, -7.08], [-2.015, 8.031, -5.649], [-6.019, 8.035, -5.658], [2.017, 4.014, -5.661], [-2.006, 4.012, -5.655], [-2.007, 6.022, -4.256], [-2.007, 10.037, -4.256], [2.007, 2.007, -4.256], [2.007, 6.022, -4.256], [0.0, 6.022, -2.844], [-4.015, 6.022, -2.844], [-4.015, 10.037, -2.844], [0.0, 2.007, -2.844], [0.0, 8.029, -1.422], [-4.015, 8.029, -1.422], [0.0, 0.0, -1.422], [0.0, 4.015, -1.422], [-2.007, 8.029, 0.0], [-6.022, 8.029, 0.0], [2.007, 4.015, 0.0], [-2.007, 4.015, 0.0], [-2.007, 6.022, 1.411], [-2.007, 10.037, 1.411], [2.007, 2.007, 1.411], [2.007, 6.022, 1.411], [0.0, 6.022, 2.822], [-4.015, 6.022, 2.822], [-4.015, 10.037, 2.822], [0.0, 2.007, 2.822], [0.0, 8.029, 4.245], [-4.015, 8.029, 4.245], [0.0, 0.0, 4.245], [0.0, 4.015, 4.245], [-2.016, 8.025, 5.69], [-6.027, 8.07, 5.656], [2.01, 4.007, 5.729], [-2.006, 3.951, 5.635], [-2.008, 5.936, 6.997], [-2.078, 10.093, 7.031], [-1.944, 2.023, 7.144], [1.952, 1.982, 7.153], [-4.043, 5.982, 8.4], [-0.028, 5.966, 8.433], [-4.037, 10.142, 8.528], [0.006, 2.065, 8.707], [-3.356, 8.011, 9.587], [-0.724, 7.965, 9.626], [0.741, 4.181, 9.958], [3.26, 4.108, 10.049], [-2.06, 5.669, 11.004], [-6.148, 6.229, 10.996], [-6.206, 9.873, 11.536], [-0.124, 7.92, 11.958], [-3.955, 7.961, 11.988], [0.094, 4.258, 12.366], [-4.09, 11.893, 12.435], [-1.82, 2.341, 13.103], [-4.511, 5.887, 13.893], [-1.021, 6.362, 14.506], [-3.877, 9.353, 14.611], [1.528, 3.618, 14.798], [-0.465, 1.731, 15.964], [-3.073, 4.447, 15.964], [-5.867, 7.197, 16.058], [-1.535, 8.717, 16.49], [1.142, 6.044, 16.527], [-4.234, 11.417, 16.708], [-6.159, 9.486, 17.916], [-0.786, 4.118, 17.837], [-3.465, 6.815, 17.802], [2.665, 4.938, 19.034], [-0.004, 7.596, 18.958], [-2.665, 10.275, 19.028], [0.712, 2.994, 20.303], [-1.939, 5.669, 20.249], [-4.61, 8.322, 20.291], [-7.014, 8.624, 20.929], [-1.69, 3.291, 20.921], [-4.321, 5.913, 20.902], [-4.946, 10.698, 22.21], [0.377, 5.356, 22.192], [-2.257, 7.979, 22.185], [-0.153, 2.178, 23.34], [-2.849, 4.745, 23.451], [-5.448, 7.447, 23.307]]}}, {"contact_face": "(111)", "contact_strains_percent": [-1.0, -4.1], "area_angstrom2": 96.7, "formula": "Al24As54Ca28Ga24Ge18", "electron_barrier_eV": 0.39, "hole_barrier_eV": 1.35, "interface_energy_J_per_m2": -0.15, "rough_electron_barriers_at_the_semiconductors_upper_and_lower_faces_from_the_field_in_its_middle_eV": [0.21, 0.56], "k_mesh": [6, 2, 1], "largest_force_eV_per_angstrom": 0.109, "relaxation_settled": true, "thickest_mixed_layer_angstrom": 0.0, "contact_atoms": 46, "contact_atoms_over_3.6_angstrom_from_the_semiconductors": 32, "structure_from_the_learned_potential": {"lattice_angstrom": [[4.015, 4.015, 0.0], [-12.044, 12.044, 0.0], [-3.83, 7.174, 36.695]], "species": ["Ge", "Ge", "Ca", "Ge", "Ca", "Ca", "Ca", "Ge", "Ca", "Ge", "Ge", "Ca", "Ca", "Ca", "Ca", "Ca", "Ca", "As", "As", "As", "As", "As", "As", "Al", "Al", "Al", "Al", "Al", "Al", "As", "As", "As", "As", "As", "As", "Ga", "Ga", "Ga", "Ga", "Ga", "Ga", "As", "As", "As", "As", "As", "As", "Al", "Al", "Al", "Al", "Al", "Al", "As", "As", "As", "As", "As", "As", "Ga", "Ga", "Ga", "Ga", "Ga", "Ga", "As", "As", "As", "As", "As", "As", "Al", "Al", "Al", "Al", "Al", "Al", "As", "As", "As", "As", "As", "As", "Ga", "Ga", "Ga", "Ga", "Ga", "Ga", "As", "As", "As", "As", "As", "As", "Al", "Al", "Al", "Al", "Al", "Al", "As", "As", "As", "As", "As", "As", "Ga", "Ga", "Ga", "Ga", "Ga", "Ga", "As", "As", "As", "As", "As", "As", "Ca", "Ca", "Ca", "Ca", "Ca", "Ca", "Ge", "Ge", "Ca", "Ca", "Ge", "Ca", "Ca", "Ca", "Ge", "Ge", "Ge", "Ge", "Ge", "Ge", "Ca", "Ca", "Ca", "Ca", "Ca", "Ca", "Ge", "Ge", "Ge"], "cartesian_positions_angstrom": [[2.679, 3.39, -15.905], [-6.862, 10.006, -16.017], [0.988, 5.787, -15.642], [-3.905, 4.856, -15.679], [-8.864, 12.378, -15.972], [-5.923, 7.145, -15.902], [-2.43, 7.446, -15.06], [-7.142, 14.722, -15.257], [-5.369, 12.459, -15.289], [-4.402, 9.665, -15.329], [-1.602, 4.483, -14.702], [-0.072, 2.162, -12.765], [-7.927, 10.214, -12.546], [-3.958, 5.727, -12.488], [-0.079, 5.956, -12.202], [-7.995, 14.214, -12.47], [-4.041, 9.979, -12.434], [-5.96, 12.137, -11.595], [-10.015, 12.157, -11.547], [2.013, 4.066, -11.524], [-2.07, 7.956, -11.508], [-6.027, 7.993, -11.556], [-2.015, 3.944, -11.243], [1.995, 2.047, -9.964], [-10.011, 10.124, -9.985], [-6.016, 10.035, -9.975], [-2.026, 10.055, -9.958], [2.06, 5.965, -9.829], [-2.056, 5.975, -9.811], [-8.012, 14.082, -8.574], [-4.026, 10.04, -8.549], [-8.018, 10.069, -8.566], [0.001, 6.003, -8.481], [0.051, 1.991, -8.473], [-4.08, 6.022, -8.485], [-8.011, 12.078, -7.125], [-8.037, 8.05, -7.123], [-7.995, 16.042, -7.077], [0.001, 4.002, -7.06], [-4.042, 8.046, -7.084], [-0.012, 8.014, -7.07], [-6.016, 12.049, -5.691], [-10.003, 12.04, -5.674], [-2.027, 8.028, -5.672], [-6.044, 8.035, -5.679], [2.027, 4.012, -5.668], [-2.015, 4.013, -5.661], [-6.022, 10.037, -4.256], [-10.037, 10.037, -4.256], [-2.007, 6.022, -4.256], [-6.022, 6.022, -4.256], [2.007, 2.007, -4.256], [-2.007, 2.007, -4.256], [-4.015, 10.037, -2.844], [-8.029, 10.037, -2.844], [0.0, 6.022, -2.844], [-4.015, 6.022, -2.844], [-8.029, 14.051, -2.844], [0.0, 2.007, -2.844], [-8.029, 8.029, -1.422], [-8.029, 12.044, -1.422], [-4.015, 4.015, -1.422], [-4.015, 8.029, -1.422], [0.0, 0.0, -1.422], [0.0, 4.015, -1.422], [-6.022, 12.044, 0.0], [-10.037, 12.044, 0.0], [-2.007, 8.029, 0.0], [-6.022, 8.029, 0.0], [2.007, 4.015, 0.0], [-2.007, 4.015, 0.0], [-6.022, 10.037, 1.411], [-10.037, 10.037, 1.411], [-2.007, 6.022, 1.411], [-6.022, 6.022, 1.411], [2.007, 2.007, 1.411], [-2.007, 2.007, 1.411], [-4.015, 10.037, 2.822], [-8.029, 10.037, 2.822], [0.0, 6.022, 2.822], [-4.015, 6.022, 2.822], [-8.029, 14.051, 2.822], [0.0, 2.007, 2.822], [-8.029, 8.029, 4.245], [-8.029, 12.044, 4.245], [-4.015, 4.015, 4.245], [-4.015, 8.029, 4.245], [0.0, 0.0, 4.245], [0.0, 4.015, 4.245], [-6.012, 12.023, 5.697], [-10.028, 12.02, 5.686], [-2.022, 8.05, 5.682], [-6.03, 8.047, 5.7], [2.016, 3.995, 5.669], [-2.009, 4.016, 5.672], [-2.011, 1.995, 7.04], [-2.059, 6.032, 7.054], [-9.971, 14.032, 7.062], [-2.062, 10.058, 7.093], [-9.995, 10.01, 7.092], [-6.019, 10.038, 7.14], [-0.029, 6.049, 8.429], [0.033, 1.971, 8.419], [-4.067, 6.018, 8.491], [-7.971, 13.987, 8.529], [-4.025, 10.046, 8.6], [-8.032, 10.056, 8.592], [-0.009, 4.006, 9.736], [-0.066, 8.033, 9.888], [-7.999, 16.036, 9.835], [-4.044, 7.972, 9.961], [-4.028, 12.085, 10.019], [-7.986, 12.039, 10.057], [2.052, 4.007, 11.251], [-2.081, 4.024, 11.421], [-2.043, 7.885, 11.524], [-5.997, 8.037, 11.567], [-10.043, 12.066, 11.68], [-6.042, 12.082, 11.693], [0.096, 5.862, 12.081], [-0.05, 2.13, 12.117], [-8.138, 14.196, 12.412], [-4.258, 5.854, 12.546], [-3.941, 10.033, 12.368], [-7.981, 10.01, 12.642], [-2.532, 9.586, 14.935], [0.436, 3.832, 14.715], [-10.545, 12.793, 14.998], [-1.664, 6.559, 15.009], [-7.848, 9.893, 15.686], [-6.82, 12.778, 15.851], [-5.155, 8.301, 15.681], [-2.11, 2.448, 15.516], [2.949, 3.333, 15.482], [-4.149, 5.081, 15.676], [-4.091, 11.335, 16.031], [-7.12, 8.692, 18.004], [-0.439, 7.262, 17.621], [-9.589, 13.891, 17.61], [-2.307, 9.659, 18.002], [0.395, 4.136, 17.776], [-8.942, 11.017, 18.303], [-5.46, 11.187, 18.92], [-2.954, 5.795, 18.455], [3.813, 4.472, 18.415], [-4.759, 8.215, 18.816], [-2.214, 2.734, 18.636], [-7.374, 13.508, 18.817]]}, "structure_relaxed_in_r2scan": {"lattice_angstrom": [[4.015, 4.015, 0.0], [-12.044, 12.044, 0.0], [-3.828, 7.178, 36.721]], "species": ["Ge", "Ge", "Ca", "Ge", "Ca", "Ca", "Ca", "Ge", "Ca", "Ge", "Ge", "Ca", "Ca", "Ca", "Ca", "Ca", "Ca", "As", "As", "As", "As", "As", "As", "Al", "Al", "Al", "Al", "Al", "Al", "As", "As", "As", "As", "As", "As", "Ga", "Ga", "Ga", "Ga", "Ga", "Ga", "As", "As", "As", "As", "As", "As", "Al", "Al", "Al", "Al", "Al", "Al", "As", "As", "As", "As", "As", "As", "Ga", "Ga", "Ga", "Ga", "Ga", "Ga", "As", "As", "As", "As", "As", "As", "Al", "Al", "Al", "Al", "Al", "Al", "As", "As", "As", "As", "As", "As", "Ga", "Ga", "Ga", "Ga", "Ga", "Ga", "As", "As", "As", "As", "As", "As", "Al", "Al", "Al", "Al", "Al", "Al", "As", "As", "As", "As", "As", "As", "Ga", "Ga", "Ga", "Ga", "Ga", "Ga", "As", "As", "As", "As", "As", "As", "Ca", "Ca", "Ca", "Ca", "Ca", "Ca", "Ge", "Ge", "Ca", "Ca", "Ge", "Ca", "Ca", "Ca", "Ge", "Ge", "Ge", "Ge", "Ge", "Ge", "Ca", "Ca", "Ca", "Ca", "Ca", "Ca", "Ge", "Ge", "Ge"], "cartesian_positions_angstrom": [[2.675, 3.346, -15.971], [-6.837, 9.991, -16.011], [0.958, 5.75, -15.709], [-3.932, 4.848, -15.726], [-8.813, 12.415, -16.009], [-5.924, 7.135, -15.97], [-2.43, 7.426, -15.127], [-7.076, 14.776, -15.218], [-5.36, 12.481, -15.328], [-4.377, 9.655, -15.32], [-1.648, 4.415, -14.69], [-0.108, 2.152, -12.844], [-7.944, 10.252, -12.627], [-3.924, 5.694, -12.559], [-0.071, 5.944, -12.254], [-8.007, 14.225, -12.511], [-4.03, 9.976, -12.454], [-5.966, 12.13, -11.54], [-10.022, 12.152, -11.476], [2.002, 4.055, -11.449], [-2.05, 7.954, -11.463], [-6.028, 8.004, -11.489], [-2.003, 3.938, -11.186], [1.987, 2.039, -9.939], [-10.012, 10.118, -9.976], [-6.025, 10.035, -9.968], [-2.017, 10.055, -9.95], [2.054, 5.965, -9.806], [-2.052, 5.971, -9.803], [-8.012, 14.079, -8.548], [-4.028, 10.041, -8.536], [-8.021, 10.066, -8.545], [-0.004, 6.004, -8.457], [0.045, 1.988, -8.441], [-4.074, 6.026, -8.468], [-8.014, 12.072, -7.125], [-8.035, 8.046, -7.127], [-7.993, 16.036, -7.071], [-0.008, 4.002, -7.058], [-4.044, 8.051, -7.088], [-0.01, 8.02, -7.072], [-6.017, 12.049, -5.677], [-10.004, 12.041, -5.657], [-2.028, 8.03, -5.662], [-6.044, 8.036, -5.665], [2.022, 4.013, -5.656], [-2.018, 4.014, -5.645], [-6.022, 10.037, -4.256], [-10.037, 10.037, -4.256], [-2.007, 6.022, -4.256], [-6.022, 6.022, -4.256], [2.007, 2.007, -4.256], [-2.007, 2.007, -4.256], [-4.015, 10.037, -2.844], [-8.029, 10.037, -2.844], [0.0, 6.022, -2.844], [-4.015, 6.022, -2.844], [-8.029, 14.051, -2.844], [0.0, 2.007, -2.844], [-8.029, 8.029, -1.422], [-8.029, 12.044, -1.422], [-4.015, 4.015, -1.422], [-4.015, 8.029, -1.422], [0.0, 0.0, -1.422], [0.0, 4.015, -1.422], [-6.022, 12.044, 0.0], [-10.037, 12.044, 0.0], [-2.007, 8.029, 0.0], [-6.022, 8.029, 0.0], [2.007, 4.015, 0.0], [-2.007, 4.015, 0.0], [-6.022, 10.037, 1.411], [-10.037, 10.037, 1.411], [-2.007, 6.022, 1.411], [-6.022, 6.022, 1.411], [2.007, 2.007, 1.411], [-2.007, 2.007, 1.411], [-4.015, 10.037, 2.822], [-8.029, 10.037, 2.822], [0.0, 6.022, 2.822], [-4.015, 6.022, 2.822], [-8.029, 14.051, 2.822], [0.0, 2.007, 2.822], [-8.029, 8.029, 4.245], [-8.029, 12.044, 4.245], [-4.015, 4.015, 4.245], [-4.015, 8.029, 4.245], [0.0, 0.0, 4.245], [0.0, 4.015, 4.245], [-6.013, 12.03, 5.677], [-10.031, 12.022, 5.671], [-2.02, 8.049, 5.661], [-6.03, 8.053, 5.679], [2.015, 4.001, 5.652], [-2.009, 4.017, 5.655], [-2.005, 1.996, 7.047], [-2.049, 6.033, 7.054], [-9.979, 14.041, 7.066], [-2.058, 10.058, 7.086], [-10.004, 10.014, 7.099], [-6.016, 10.045, 7.14], [-0.022, 6.061, 8.416], [0.032, 1.98, 8.411], [-4.061, 6.029, 8.464], [-7.985, 13.99, 8.513], [-4.016, 10.048, 8.57], [-8.029, 10.065, 8.566], [-0.029, 4.02, 9.734], [-0.06, 8.051, 9.88], [-7.977, 16.04, 9.84], [-4.036, 7.979, 9.949], [-4.039, 12.088, 9.999], [-7.993, 12.041, 10.058], [2.049, 4.021, 11.218], [-2.078, 4.048, 11.373], [-2.04, 7.896, 11.476], [-5.991, 8.051, 11.503], [-10.042, 12.068, 11.668], [-6.032, 12.093, 11.635], [0.118, 5.878, 12.126], [-0.051, 2.148, 12.149], [-8.149, 14.197, 12.442], [-4.288, 5.853, 12.61], [-3.921, 10.052, 12.401], [-7.965, 10.029, 12.664], [-2.476, 9.594, 14.919], [0.418, 3.885, 14.712], [-10.494, 12.706, 15.006], [-1.645, 6.489, 15.086], [-7.88, 9.838, 15.666], [-6.832, 12.705, 15.816], [-5.14, 8.318, 15.702], [-2.098, 2.445, 15.585], [2.913, 3.35, 15.475], [-4.122, 4.985, 15.677], [-4.111, 11.279, 16.034], [-7.143, 8.697, 17.959], [-0.426, 7.284, 17.631], [-9.602, 13.906, 17.581], [-2.327, 9.647, 18.021], [0.39, 4.153, 17.806], [-8.948, 11.021, 18.272], [-5.474, 11.192, 18.931], [-2.976, 5.801, 18.515], [3.807, 4.466, 18.428], [-4.799, 8.227, 18.802], [-2.208, 2.73, 18.665], [-7.371, 13.498, 18.782]]}}], "notes_on_the_results": {"notes": ["in cells 1, 2, 3 and 4 the two interfaces together are rich in the semiconductor's anions, as the search could choose among a face's endings and add atoms; a real contact with fewer to draw on could have another barrier", "at electron barriers under 0.18 eV the Fermi level is inside r²SCAN's own conduction band, whose electrons may hold the barrier up", "in 1 of its 4 cells the two crystals have mixed, so the interface isn't abrupt: the barrier there is that of the mixed layer found, and not of the contact's own crystal and face, and the interface energy includes the heat of that reaction, as far as this thin cell and short search let it go", "the search could add or remove atoms at the chemical potentials given, as if from a reservoir, and the interface energy includes what that gained; had the two crystals been their only source, with pure elements left over or the alloy's proportions shifted, the same cells would give 0.56 J/m², or less if those elements reacted in turn", "along (001) this ordered alloy is a stack of pure planes, and the search tried only three of each face's four endings, so which parent compound's layer meets the contact, and a surplus of up to a plane, may come from that limit or from only a slight preference"]}, "run_times": ["structure search with the learned potential PET-MAD, 5 runs (81 to 159 atoms): 314 to 545 s each on 16 vCPUs (AMD EPYC, Intel Xeon).", "r²SCAN relaxation in our DFT code, 4 runs (81 to 159 atoms): 91 to 174 s each on 16 vCPUs (AMD EPYC).", "r²SCAN single point in our DFT code (81 atoms): 295 s on 16 vCPUs (AMD EPYC).", "r²SCAN single point in our DFT code, 2 runs (148 to 159 atoms): 93 to 132 s each on 60 vCPUs (AMD EPYC).", "r²SCAN single point in our DFT code (111 atoms): 121 s on 16 vCPUs (AMD EPYC)."]}